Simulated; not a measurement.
{"formula": "V2MnRu", "space_group": "Fm-3m", "property": "Mössbauer parameters", "of": {"nucleus": "99Ru"}, "method": {"name": "r²SCAN", "program": "dft", "known_error": "In our tests its isomer shifts missed 11 measured ones by 0.06 mm/s on average, of a range of 1.9."}, "notes": ["The parameters are for atoms at rest. Velocities are for the γ ray of 89.4 keV.", "The hyperfine field rests on the calculated magnetic order, leaves out its orbital and dipolar parts, which can be as large, and isn't given as a value. In our tests on two oxides, with parallel spins, it was 0.9 and 2.9 times the measured one.", "The isomer shift is against Ru metal, from the density at the nucleus by a straight line that is fitted to the measured shifts of 11 sites. Four of those are complex ions, which we calculated in salts of our own choice.", "The remaining notes are on the crystal's structure and ground state.", "r²SCAN can give a metal moments that are too large, or that the real one lacks, and can choose the wrong order."], "structure": {"cell": {"a": 5.989}, "sites": [["V", "8c", 0.25, 0.25, 0.25], ["Mn", "4a", 0, 0, 0], ["Ru", "4b", 0.5, 0.5, 0.5]], "relaxed_in": "r²SCAN", "starting_structure": "a calculated one from the Alexandria database"}, "values": {"sites": {"Ru": {"isomer_shift_mm_per_s": 0.23, "quadrupole_coupling_mm_per_s": 0, "contact_hyperfine_field_T": null}}}, "ground_state": {"method": "r²SCAN", "program": "dft", "energy_above_hull_meV_per_atom": 48, "magnetic_order": "ferrimagnetic"}, "notes_on_the_results": {"notes": ["At Ru the calculation gives a contact hyperfine field of +8.3 T, counted as positive along the crystal's net spin moment.", "By Löwdin's projections, Ru's d orbitals hold 7.39 electrons. These counts move charge from anions to cations, so they compare only between sites with like neighbours, and to about 0.03 electron.", "The remaining notes are on the crystal's structure and ground state.", "Another structure of this formula, one from OQMD in space group P4/mmm, lies 14 meV per atom below the crystal."]}, "run_times": {"this_property": ["r²SCAN single point with electric field gradients (4 atoms, 26×26×26 k-mesh, spin-polarised): 34 s on 16 vCPUs (AMD EPYC).", "r²SCAN single point with electric field gradients (4 atoms, 19×19×19 k-mesh, spin-polarised): 50 s on 4 vCPUs (AMD EPYC).", "r²SCAN single point (4 atoms, 16×16×16 k-mesh, spin-polarised): 32 s on 4 vCPUs (AMD EPYC).", "Together these used 15 vCPU-minutes."]}}